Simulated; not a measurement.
{"formula": "SrMnSnBr6", "space_group": "P-31c", "property": "relaxed structure and formation energy", "method": {"name": "r²SCAN+U+rVV10 (U = 1.7 eV on Mn)", "program": "dft", "known_error": "On oxides and halides with a U in our tests, it missed measured formation enthalpies by 0.03 eV per atom and volumes by 2% on average. Its competing phases and elements may have used any of our builds. Put on one zero, their energies agreed within 0.13 meV per atom in nine of ten, but about one magnetic run in fifty ended in another state."}, "notes": ["A learned potential took the relaxation's first steps, and DFT finished it. No distortion of lower symmetry was looked for, except any that an order of spins or orbitals brings, so the crystal may be unstable against one.", "The values with spin–orbit coupling rest on a further run, with no atom moved and the spins started along c. All the others leave it out.", "The hull is built from a list of measured and predicted phases of these elements, in the same method. Most of those were relaxed by a learned potential and then loosely by DFT, which in a few left the potential's cell as it was.", "The energies of the metals with a U, and of O₂, F₂ and Cl₂, each have a shift that is fitted to measured formation enthalpies.", "Through its 6 Br, Sr shares edges with 3 Mn, and corners with 6 Sn. Through its 6 Br, Mn shares edges with 3 Sr, and corners with 6 Sn. Through its 6 Br, Sn shares corners with 6 Sr and 6 Mn.", "Our list of phases has no other structure of this formula, so none was compared.", "In our tests on five chlorides and bromides, the gap in r²SCAN with a U was up to 1.5 eV too narrow.", "With spin–orbit coupling a gap in r²SCAN+U+rVV10 is usually too narrow, so it needn't be nearer the real one than the gap without.", "r²SCAN+U+rVV10 can choose the wrong magnetic order, or give one to a crystal that really has none."], "structure": {"cell": {"a": 7.274, "c": 12.667}, "sites": [["Sr", "2c", "1/3", "2/3", 0.25], ["Mn", "2d", "2/3", "1/3", 0.25], ["Sn", "2b", 0, 0, 0], ["Br", "12i", 0.0347, 0.3627, 0.6253]], "relaxed_in": "r²SCAN+U+rVV10 (U = 1.7 eV on Mn)", "before_relaxation": {"source": "a calculated one from the Alexandria database", "space_group": "P-31c", "cell": {"a": 7.334, "c": 12.969}, "sites": [["Sr", "2c", "1/3", "2/3", 0.25], ["Mn", "2d", "2/3", "1/3", 0.25], ["Sn", "2b", 0, 0, 0], ["Br", "12i", 0.0378, 0.3635, 0.6278]]}}, "values": {"formation_energy_eV_per_atom": -1.443, "energy_above_hull_meV_per_atom": 62, "band_gap_eV": 3.02, "gap_is_direct": true, "least_direct_gap_eV": 3.02, "density_g_per_cm3": 4.24, "volume_Å3_per_atom": 32.24, "magnetic_order": "antiferromagnetic", "kind_of_order_is_decided_in_this_method": true, "net_moment_μB_per_formula_unit": 0.0, "formation_energy_with_spin_orbit_eV_per_atom": -1.437, "band_gap_with_spin_orbit_eV": 2.83, "dimensions_of_bonding": 3, "is_polar": false, "nearest_neighbours_Å": {"Mn–Br": 2.7, "Sn–Br": 2.98, "Sr–Br": 3.02}, "neighbours": {"Sr": "6 Br at 3.02 Å [SrBr₆ octahedron, angles 80 to 95°]", "Mn": "6 Br at 2.70 Å [MnBr₆ octahedron]", "Sn": "6 Br at 2.98 Å [SnBr₆ octahedron, angles 86 to 94°]", "Br": "1 Mn at 2.70 Å, 1 Sn at 2.98 Å and 1 Sr at 3.02 Å"}, "lowest_mixture_of_other_formulas": [{"formula": "Sr2MnBr6", "space_group": "P2_1/c", "share_of_atoms": 0.5, "formation_energy_eV_per_atom": -2.037, "structure_is_from": "Alexandria"}, {"formula": "SnBr2", "space_group": "Pnma", "share_of_atoms": 0.333, "formation_energy_eV_per_atom": -0.832, "structure_is_from": "the Materials Project"}, {"formula": "MnBr2", "space_group": "P-3m1", "share_of_atoms": 0.167, "formation_energy_eV_per_atom": -1.259, "structure_is_from": "the Materials Project"}], "energy_above_that_mixture_meV_per_atom": 62}, "notes_on_the_results": {"notes": ["The formation energy is relative to fcc Sr (ferromagnetic in r²SCAN+rVV10, unlike the real metal; the moments lower that metal by about 8 meV per Sr atom), Mn's fitted energy, grey Sn and solid Br₂.", "The spins lie 7.3 Å or more apart and hardly couple, so they would be paramagnetic at all but the lowest temperatures.", "Occupations of the d shells' natural orbitals, out of 1 for each spin, with U = 1.7 eV on Mn: Mn, majority 1.00 × 3, 0.99 × 2 and minority 0.10 × 2, 0.02 × 3.", "The band gap is direct, at H."]}, "run_times": {"relaxation_and_ground_state": ["The learned potential PET-OMat, first guess at the structure, which DFT may not use (18 atoms): 8 s on 4 vCPUs (AMD EPYC).", "r²SCAN+U+rVV10 single point, 9 runs (spin-polarised): from 9 s (18 atoms, 32 k-points, light settings) to 33 s (36 atoms, 16 k-points, light settings) on 16 vCPUs (Intel Xeon), summing to 3.0 min.", "r²SCAN+U+rVV10 relaxation (18 atoms, 32 k-points, spin-polarised, 4 steps): 22 s on 16 vCPUs (Intel Xeon).", "r²SCAN+U+rVV10 single point with band energies, 3 runs (18 atoms, spin-polarised): from 19 s (75 k-points, bands at 25 k-points) to 28 s (75 k-points, bands at 11 k-points) on 16 vCPUs, summing to 68 s.", "r²SCAN+U+rVV10+SOC single point with band energies, 2 runs (18 atoms, 12 k-points): 39 s (bands at 10 k-points) and 56 s (with a search for the band edges over many further k-points) on 16 vCPUs (Intel Xeon).", "Together these used 97 vCPU-minutes."]}}